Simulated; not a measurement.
{"formula": "LaNdAl2O6", "space_group": "Imm2", "property": "relaxed structure and formation energy", "method": {"name": "r²SCAN", "program": "our DFT code", "known_error": "On compounds of trivalent lanthanides with 4f in the core in our tests, it missed measured volumes by 1.5% and five formation enthalpies by 0.1 eV per atom on average. Its competing phases and elements may have used any of our builds. Put on one zero, their energies agreed within 0.13 meV per atom in nine of ten, but about one magnetic run in fifty ended in another state."}, "notes": ["A learned potential took the relaxation's first steps, and DFT finished it. No distortion of lower symmetry was looked for, except any that an order of spins or orbitals brings, so the crystal may be unstable against one.", "The hull is built from a list of measured and predicted phases of these elements, in the same method. Most of those were relaxed by a learned potential and then loosely by DFT, which in a few left the potential's cell as it was.", "A label such as O1 counts that element's sites, in the structure's order.", "Our list of phases has no other structure of this formula, so none was compared.", "Nd is calculated as trivalent, with its 4f electrons held in the core, so their moment and levels are left out. Its PAW file is pslibrary's, regenerated with an added f projector that was set by agreement with VASP.", "Holding 4f in the core leaves false steps in formation energy from one lanthanide to the next. In our tests against measurement, and relative to La₂O₃, the sesquioxides in plain r²SCAN are bound too weakly by 0.4 eV for each Pr, 0.25 for Nd and 0.1 for Sm, and too strongly by up to 0.1 for Tb to Er and 0.2 for Tm. Gd's and Lu's, with 4f in the valence, are 0.15 and 0.2 too weak on that scale. The steps are smaller in alloys. The energy above the hull mostly cancels these steps. A frozen 4f shell overstates the lanthanides' contraction. In our r²SCAN tests against measured cells, insulators' volumes were typically 2% too large with Pr or Nd and 1 to 2% too small with Dy to Tm, against 0.5% too large with Y, La or Lu.", "The gap in r²SCAN is usually too narrow, but the 4f levels that are left out, above all Pr's and Tb's, can really lie inside a wide gap, and make the real one narrower still."], "values": {"formation_energy_eV_per_atom": -3.594, "energy_above_hull_meV_per_atom": 3, "band_gap_eV": 4.23, "gap_is_direct": false, "least_direct_gap_eV": 4.29, "density_g_per_cm3": 6.68, "volume_Å3_per_atom": 10.77, "magnetic_order_without_4f_moments": "none", "dimensions_of_bonding": 3, "is_polar": true, "nearest_neighbours_Å": {"Al–O": 1.9, "Nd–O": 2.42, "La–O": 2.44}, "neighbours": {"La": "12 O at 2.44 to 2.92 Å [LaO₁₂ cuboctahedron]", "Nd": "12 O at 2.42 to 2.95 Å [NdO₁₂ cuboctahedron]", "Al": "6 O (5 at 1.90 and 1 at 1.91 Å) [AlO₆ octahedron]", "O1": "2 Al at 1.90 Å (165° apart), 2 La at 2.44 and 2.92 Å and 2 Nd at 2.68 Å", "O2": "2 Al at 1.91 Å (163° apart), 2 Nd at 2.42 and 2.95 Å and 2 La at 2.68 Å", "O3": "2 Al at 1.90 Å (168° apart), 2 Nd at 2.51 and 2.83 Å and 2 La at 2.55 and 2.80 Å"}, "shortest_distances_of_other_pairs_Å": {"Nd–Al": 3.26, "La–Al": 3.26, "La–Nd": 3.76, "Al–Al": 3.77}, "lowest_mixture_of_other_formulas": [{"formula": "LaAlO3", "space_group": "R-3c", "share_of_atoms": 0.5, "formation_energy_eV_per_atom": -3.617, "structure_is_from": "the Materials Project"}, {"formula": "NdAlO3", "space_group": "R-3c", "share_of_atoms": 0.5, "formation_energy_eV_per_atom": -3.577, "structure_is_from": "the Materials Project"}], "energy_above_that_mixture_meV_per_atom": 3}, "structure": {"cell": {"a": 5.331, "b": 7.535, "c": 5.361}, "sites": [["La", "2a", 0, 0, 0], ["Nd", "2b", 0, 0.5, 0.0049], ["Al", "4d", 0, 0.25, 0.501], ["O", "2a", 0, 0, 0.4551], ["O", "2b", 0, 0.5, 0.5542], ["O", "8e", 0.2474, 0.2759, 0.248]], "relaxed_in": "r²SCAN", "before_relaxation": {"source": "a guess, made by putting other elements into another crystal's structure, and relaxing or resizing it with learned potentials", "space_group": "Imm2", "cell": {"a": 5.314, "b": 7.511, "c": 5.334}, "sites": [["La", "2a", 0, 0, 0], ["Nd", "2b", 0, 0.5, 0.0075], ["Al", "4d", 0, 0.25, 0.5019], ["O", "2a", 0, 0, 0.4487], ["O", "2b", 0, 0.5, 0.5628], ["O", "8e", 0.2472, 0.28, 0.2485]]}}, "notes_on_the_results": {"notes": ["Through its 12 O, La shares faces with 6 Nd and 8 Al, and corners with 12 La. Through its 12 O, Nd shares faces with 6 La and 8 Al, and corners with 12 Nd. Through its 6 O, Al shares faces with 4 La and 4 Nd, and corners with 6 Al (Al–O–Al 163 to 168°).", "The formation energy is relative to double hcp La, double hcp Nd, fcc Al and O₂ molecules.", "The relaxed crystal is itself among the listed phases, one built by analogy with a form of CeNdAl₂O₆.", "No moments survive from a start with parallel spins.", "The band gap is indirect, from the zone-boundary point k = (0.5, 0, 0.5) to Γ. The least direct gap lies at Γ. Here k is in the reciprocal axes of the conventional cell."]}, "run_times": {"relaxation_and_ground_state": ["The learned potential PET-OMat, first guess at the structure, which DFT may not use (10 atoms): 10 s on 4 vCPUs (AMD EPYC).", "Our DFT code, r²SCAN single point, 2 runs (10 atoms): 13 s (108 k-points, spin-polarised) and 27 s (7×7×7 k-mesh) on 4 vCPUs (Intel Xeon).", "Our DFT code, r²SCAN relaxation (10 atoms, 108 k-points, 5 steps): 18 s on 4 vCPUs (Intel Xeon).", "Our DFT code, r²SCAN single point with band energies, 2 runs (10 atoms, 75 k-points): 15 s (bands at 16 k-points) and 22 s (bands at 96 k-points) on 4 vCPUs (Intel Xeon).", "Together these used 7.0 vCPU-minutes."]}}